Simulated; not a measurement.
{"formula": "CaRuO4", "space_group": "Pbcn", "property": "electronic permittivity and Born charges", "method": {"name": "HSE06 perturbation theory, with the ions held, on the structure from r²SCAN, in its magnetic order", "program": "dft", "known_error": "In our tests of HSE06 on 15 magnetic insulators, beside four in which it gave no value or didn't finish, the electronic permittivity was typically 6% from the measured one, and no crystal's mean error was much over 10%, except in two compounds of Eu, whose values were 20 and 51% too high, but no tested crystal had a moment on a 4d or 5d metal."}, "notes": ["The indices and the reflectance, at normal incidence, hold well below the gap and above the vibrations, and the polarisability is by Clausius and Mossotti's relation. A single permittivity is a mean over directions, and the single index and the reflectance follow from the mean electronic permittivity. The principal indices are listed lowest first, and the birefringence is their spread.", "Tensors have x along a and y in the plane of a and b, and a Born tensor is that of the atom at its site's listed position, with a row for each direction of the field. An element's sites are numbered in the structure's order.", "The structure's stability wasn't tested in HSE06.", "The remaining notes are on the crystal's structure and ground state.", "r²SCAN can choose the wrong magnetic order, or give one to a crystal that really has none."], "caution": "Some of these results are doubtful; see the notes after them.", "structure": {"cell": {"a": 5.239, "b": 12.071, "c": 4.989}, "sites": [["Ca", "4c", 0, 0.1454, 0.25], ["Ru", "4c", 0, 0.4151, 0.25], ["O", "8d", 0.2172, 0.4659, 0.514], ["O", "8d", 0.1938, 0.3124, 0.0898]], "relaxed_in": "r²SCAN", "starting_structure": "a calculated one from the Open Quantum Materials Database"}, "values": {"electronic_permittivity": 4.58, "refractive_index": 2.14, "principal_refractive_indices": [1.967, 2.184, 2.262], "birefringence": 0.294, "reflectance_below_the_gap": 0.132, "electronic_polarisability_Å3_per_formula_unit": 10.3, "electronic_permittivity_tensor": [[3.87, 0, 0], [0, 4.77, 0], [0, 0, 5.12]], "born_charges_e": [{"site": "Ca", "mean": 2.76, "tensor": [[2.99, 0, 0.41], [0, 2.81, 0], [0.07, 0, 2.47]]}, {"site": "Ru", "mean": 4.95, "tensor": [[3.61, 0, -0.02], [0, 4.89, 0], [-0.59, 0, 6.35]]}, {"site": "O1", "mean": -1.96, "tensor": [[-1.66, 0.14, -0.6], [-0.08, -1.49, -0.92], [-0.65, -0.8, -2.74]]}, {"site": "O2", "mean": -1.89, "tensor": [[-1.64, 0.81, 0.72], [0.82, -2.37, -0.68], [0.89, -0.6, -1.67]]}]}, "ground_state": {"method": "r²SCAN", "program": "dft", "energy_above_hull_meV_per_atom": 3, "magnetic_order": "antiferromagnetic"}, "notes_on_the_results": {"notes": ["Where the gap without exact exchange is narrow or closed, as it is here, HSE06's electronic permittivity can be far off.", "The remaining notes are on the crystal's structure and ground state.", "Without a U, the gap in r²SCAN of a compound with moments on an open d shell can be several times too narrow.", "The ground state leaves out spin–orbit coupling, which is strong on Ru, and can change or remove the moments, and with them the order and any gap."]}, "run_times": {"this_property": ["HSE06 single point (24 atoms, 36 k-points, spin-polarised): 92 s on 16 vCPUs (AMD EPYC).", "HSE06 DFPT permittivity and Born charges with their ground state (24 atoms, 36 k-points, spin-polarised): 45 min on 32 vCPUs (AMD EPYC).", "Together these used 25 vCPU-hours."]}}